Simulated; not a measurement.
{"series": "C in place of As at the dislocations of BAs", "what_changes": "the dislocation", "about": "These values are gathered from the members' own records, and the series may have further members that aren't given here. A pair of members is compared in the methods that have both. The methods disagree on it if two put it in opposite orders, each by more than any stated margin, and it's otherwise too close to tell if one is within that margin. Signs are counted likewise. A percentage is null where the mean size is within the margin. Agreement between methods doesn't show that they're right.", "quantities": [{"quantity": "the binding energy at the best place found, with the Fermi level at mid-gap unless a note says otherwise, in eV (positive for attraction)", "methods_and_checks": ["Plane-wave PAW DFT, on periodic arrays of dislocations 1 to 4 nm apart. r²SCAN relaxed the structures, and the other methods are single points. This kind of calculation missed its small check against measurements. In Si, r²SCAN binds neutral O 44% and neutral B 90% more strongly than measured, and neutral Au 53% more weakly, though measurements average over sites. A weaker check of sites, mostly against images of nitride alloys, passed with 9 of 10: in eight cases in GaN, AlN and diamond (four from one experiment) r²SCAN puts the solute on the observed side of the core, as its size alone would, and in GaN it picks the dislocation that gathers more Al, but not the one that gathers more Mg. Binding energies in other hosts, and the charge levels, are unchecked."], "members": [{"member": "90° Shockley partial (As core; double period)", "note": "Its charge is −1 at the core and −1 in the perfect crystal. Its Fermi level is 15% of the way up the gap. Its record lists doubts.", "r²SCAN": 1.25, "HSE06": 1.31, "dielectric-dependent r²SCAN hybrid": 1.3}, {"member": "90° Shockley partial (B core; double period)", "note": "Its charge is −1 at the core and −1 in the perfect crystal. In r²SCAN the clean cell would itself take up charge at that Fermi level, so the neutral line isn't the true reference there. Its record lists other doubts.", "HSE06": 0.4}, {"member": "30° Shockley partial (As core)", "note": "Its charge is −1 at the core and −1 in the perfect crystal. In r²SCAN the clean cell would itself take up charge at that Fermi level, so the neutral line isn't the true reference there. Its record lists other doubts.", "r²SCAN": 0.85, "HSE06": 0.89, "dielectric-dependent r²SCAN hybrid": 0.88}, {"member": "30° Shockley partial (B core)", "note": "Its charge is −1 at the core and −1 in the perfect crystal. In r²SCAN the clean cell would itself take up charge at that Fermi level, so the neutral line isn't the true reference there. Its record lists other doubts.", "r²SCAN": 0.4}]}]}